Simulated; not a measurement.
{"formula": "SbAsTeSe2", "space_group": "R3m", "property": "point defect", "of": {"defect": "Se on Te's site"}, "method": {"name": "HSE06 supercell at one k-point, with the atoms held where r²SCAN+rVV10 left them after a search in PBEsol, and corrected for its size", "program": "VASP 6.6.1, with our DFT code for the band gap and the permittivities, and pydefect 0.10.1 for the correction"}, "notes": ["An electron that might trap itself beside it wasn't sought. Only the nearest neighbours are listed, so longer bonds may be left out.", "The remaining notes are on the crystal's structure and ground state.", "The ground state's two gaps alone don't show whether spin–orbit coupling has inverted the bands.", "Without spin–orbit coupling, a narrow gap in r²SCAN+rVV10 of a compound of Sb, Te, Hg or Tl can be too wide as well as too narrow.", "With spin–orbit coupling a gap in r²SCAN+rVV10 is usually too narrow, unless the bands are inverted, so it needn't be nearer the real one than the gap without."], "caution": "Some of these results are doubtful; see the notes after them.", "structure": {"cell": {"a": 3.994, "c": 29.117}, "sites": [["Sb", "3a", 0, 0, 0], ["As", "3a", 0, 0, 0.2115], ["Te", "3a", 0, 0, 0.8235], ["Se", "3a", 0, 0, 0.3875], ["Se", "3a", 0, 0, 0.6035]], "relaxed_in": "r²SCAN+rVV10", "starting_structure": "a calculated one, made by putting other elements into a structure from the Materials Project or the Crystallography Open Database and relaxing it with the learned potential PET-OMat"}, "values": {"host_band_gap_eV": 0.48, "stable_charges": [0], "transition_levels": []}, "ground_state": {"method": "r²SCAN+rVV10", "program": "our DFT code", "energy_above_hull_meV_per_atom": 6, "magnetic_order": "none"}, "notes_on_the_results": {"notes": ["Charges from +2 to −2 were calculated, in a supercell of 50 atoms whose images lie 10.6 Å apart. There, at one mean-value k-point, away from Γ, VASP relaxed 15 defect structures with PBEsol, and then, with r²SCAN+rVV10, the best at each charge that the defect held. A relaxation stops, often at its first step in the second functional, once it is predicted to gain under 4 meV more in the first or 8 meV in the second, and that gain is counted. One that runs out of steps may have up to 50 meV left. The size correction (after Kumagai and Oba) uses a static permittivity of 20 to over 200 by axis, from our DFT code's perturbation theory with r²SCAN. That functional gives this crystal a direct gap of only 0.30 eV, so the permittivity is a rough one, from a coarse k-mesh that avoids the points of high symmetry.", "VASP then ran HSE06 on one of the defect's structures and on the perfect cell, with the atoms held. Those are the states that were stable in r²SCAN or might become so, and the hybrid hasn't tested any other charge. The valence-band top is the perfect cell's highest level, moved by r²SCAN's step from its k-point to the true top, and the gap of 0.5 eV is HSE06's by our DFT code. These values leave out spin–orbit coupling, which narrows the ground state's gap by 0.13 eV.", "The defect is neutral at every Fermi level, with no level found in the gap. No positive state was found to be stable in the gap. No negative state was found to be stable in the gap.", "Counting from the valence-band top, the study from r²SCAN+rVV10's energies, in the same gap, has no level in the gap.", "At a charge of 0, it has 3 As at 2.64 Å, where Te had 3 As at 2.80 Å, and lies 0.3 Å off the site."], "on_the_method": {"known_error": "This sort of defect wasn't checked systematically, but donors' levels deeper than 0.1 eV were 0.3 eV from measured ones on average, and anion vacancies' 0.5 eV."}}, "run_times": {"this_property": ["Our DFT code, r²SCAN single point, 2 runs (5 atoms): 6 s (100 k-points) and 8 s (392 k-points) on 4 vCPUs (AMD EPYC).", "Our DFT code, r²SCAN single point with band energies, 3 runs (5 atoms, 200 k-points): from 6 s (bands at 3 k-points) to 18 s (bands at 104 k-points) on 4 vCPUs (AMD EPYC), summing to 32 s.", "Our DFT code, HSE06 single point with band energies (5 atoms, 121 k-points, bands at 6 k-points): 71 s on 16 vCPUs (Intel Xeon).", "Our DFT code, r²SCAN single point with band energies (5 atoms, 169 k-points, bands at 4 k-points): 5 s on 4 vCPUs (AMD EPYC 9R45).", "Our DFT code, r²SCAN DFPT permittivity and Born charges with their ground state (5 atoms, 100 k-points): 3.9 min on 4 vCPUs (AMD EPYC 9R45).", "Our DFT code, r²SCAN DFPT Γ-point phonons with their ground state (5 atoms, 100 k-points): 17 min on 4 vCPUs (Intel Xeon Platinum 8375C).", "pydefect, finite-size charge corrections, 12 runs: 2 to 4 s each on 4 vCPUs (AMD EPYC), summing to 39 s.", "Its runs, timed or not, include those on the perfect crystal, and the semilocal search for the defect's structures."]}}